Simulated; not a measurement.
{"formula": "Li2In2SiS6", "space_group": "Cc", "property": "orbital make-up of the electronic states", "method": {"name": "r²SCAN, with Löwdin's projections of the states", "program": "our DFT code", "known_error": "In our tests on 61 crystals, our DFT code and VASP agreed within 0.05 eV on a centre and 1 point on a share nine times in ten, but another choice of orbitals often changes a share by 10 to 60% of itself, and typically moves a centre by 0.1 eV, or by 0.3 for an early metal's d and 0.7 for a metal's p."}, "notes": ["Our DFT code projects the states on free atoms' orbitals, made orthogonal by Löwdin's method, and our own script averages over energy, so counts and shares are approximate.", "A shell's centre is the mean energy of the middle 80% of its filled states, over all its element's atoms, and its marks are the means around their 10% and 90% points. Its count includes its share of the bonds, so a formally empty shell has one too.", "Energies are from the valence-band top, and states are counted down to −17 eV. A shell may have gaps between its marks, so its centre is a mean and needn't be a level. Weight in a distant band can pull a mark far out, and the centre too.", "The shares of the highest filled and the lowest empty state are means over any states that are degenerate with them. Those within 0.3 eV can differ, since a flatter band nearby can outweigh that state.", "The rest of the states lies in shells that aren't named, such as most elements' outer s, or in no orbital, as between the atoms. Most metals' empty p shells aren't projected on, so their neighbours' counts and shares take in part of that weight.", "These states are calculated without spin–orbit coupling, which would split In 5p.", "The remaining notes are on the crystal's structure and ground state.", "The gap in r²SCAN is typically 20 to 30% too narrow, by our tests."], "values": {"filled_shells": {"In 5s": {"electrons_per_atom": 0.9, "centre_eV": -5.7, "lower_mark_eV": -12.3, "upper_mark_eV": -3.4}, "In 5p": {"electrons_per_atom": 1.5, "centre_eV": null, "lower_mark_eV": null, "upper_mark_eV": -1.4}, "Si 3p": {"electrons_per_atom": 2.2, "centre_eV": null, "lower_mark_eV": null, "upper_mark_eV": -2.5}, "S 3p": {"electrons_per_atom": 4.8, "centre_eV": -1.85, "lower_mark_eV": -4.6, "upper_mark_eV": -0.5}}, "shares_within_0.3_eV_of_the_valence_band_top_percent": {"S 3p": 96, "In 5p": 1, "the rest": 2}, "shares_within_0.3_eV_of_the_conduction_band_bottom_percent": {"In 5s": 33, "S 3p": 29, "In 5p": 4, "Si 3p": 1, "the rest": 33}, "shares_of_the_highest_filled_state_percent": {"S 3p": 98, "the rest": 2}, "shares_of_the_lowest_empty_state_percent": {"In 5s": 32, "S 3p": 26, "In 5p": 3, "Si 3p": 1, "the rest": 39}}, "structure": {"cell": {"a": 12.17, "b": 7.077, "c": 12.15, "beta": 110.04}, "sites": [["Li", "4a", 0, 0.101, 0], ["Li", "4a", 0.2082, 0.2937, 0.6599], ["In", "4a", 0.0218, 0.4022, 0.3093], ["In", "4a", 0.344, 0.0694, 0.0046], ["Si", "4a", 0.2741, 0.2322, 0.2483], ["S", "4a", 0.0159, 0.2545, 0.4916], ["S", "4a", 0.2007, 0.2563, 0.0638], ["S", "4a", 0.2065, 0.0142, 0.7998], ["S", "4a", 0.2259, 0.4768, 0.3226], ["S", "4a", 0.3953, 0.2293, 0.6189], ["S", "4a", 0.4587, 0.2428, 0.3046]], "relaxed_in": "r²SCAN", "starting_structure": "a measured one from the Crystallography Open Database"}, "ground_state": {"method": "r²SCAN", "program": "our DFT code", "energy_above_hull_meV_per_atom": 0, "magnetic_order": "none"}, "notes_on_the_results": {"notes": ["Part of In 5p lies far down, among the s bands, which pull its lower mark down to −12.4 eV, and can pull its centre too, which comes out at −5.15 eV, so neither is given as a value.", "Part of Si 3p lies far down, among the s bands, which pull its lower mark down to −12.2 eV, and can pull its centre too, which comes out at −6.38 eV, so neither is given as a value."]}, "run_times": {"this_property": ["Our DFT code, r²SCAN single point with density of states (22 atoms, 5×5×5 k-mesh, 10×10×10 k-mesh for the density of states): 2.1 min on 16 vCPUs (AMD EPYC)."]}}